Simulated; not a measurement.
{"formula": "SrPtIn4", "space_group": "Cmcm", "property": "surface energy and work function", "of": {"face": "(1 0 0)", "termination": "SrPtIn4, with SrPtIn4 at 2.29 Å beneath it as cut"}, "method": {"name": "r²SCAN on a slab", "program": "dft", "known_error": "In our r²SCAN tests, work functions were 0.2 eV too low on average and up to 0.7 (37 faces of 16 crystals), and five elements' mean surface energies within 21% of measurement; compounds' are untested."}, "notes": ["The surface stress is rough: in our test on one face of a metal, it went from 0.8 to 1.9 N/m with the mesh and the thickness.", "The cut breaks 15.5 In–In (3.18 to 3.39 Å), 12.4 Sr–In (3.37 to 3.66 Å), 6.2 Pt–In (2.82 Å) and 3.1 Sr–Pt (3.44 Å) bonds per nm², for the two new faces together.", "The slab is bare and stoichiometric. A learned potential (PET-OMat) chose its cut and starting positions, from which r²SCAN relaxed it. A reconstruction may have been missed, and no other thickness was tried.", "The values leave out spin–orbit coupling."], "structure": {"cell": {"a": 4.573, "b": 17.15, "c": 7.533}, "sites": [["Sr", "4c", 0, 0.3747, 0.25], ["Pt", "4c", 0, 0.7247, 0.25], ["In", "4a", 0, 0, 0], ["In", "4c", 0, 0.5681, 0.25], ["In", "8f", 0, 0.1848, 0.05]], "relaxed_in": "r²SCAN", "starting_structure": "a calculated one from the Materials Project", "slab": {"atoms": 60, "thickness_A": 11.4, "surface_cell": {"a": 7.53, "b": 17.15, "gamma": 90.0}}}, "values": {"surface_energy_J_per_m2": 0.81, "work_function_eV": 3.87, "tensile_surface_stress_averaged_over_directions_N_per_m": 1.3, "outer_atoms_move_out_from_slab_middle_A": {"In": {"least": -0.12, "greatest": 0.17}, "Pt": -0.18, "Sr": 0.06}}, "ground_state": {"method": "r²SCAN", "program": "dft", "energy_above_hull_meV_per_atom": 0, "magnetic_order": "none"}, "run_times": {"this_property": ["The learned potential PET-OMat, first guess at the structure, which DFT may not use (12 atoms): 7 s on 4 vCPUs (Intel Xeon).", "The learned potential PET-OMat, screening and relaxations of candidate slabs, 3 runs (at most 112 atoms): from 33 s (1 face) to 5.5 min (14 faces) on 16 vCPUs (AMD EPYC), summing to 6.8 min.", "r²SCAN relaxation in a fixed cell, 4 runs (cell with vacuum, 5 steps): from 50 s (24 atoms, 40 k-points) to 1.9 min (48 atoms, 20 k-points) on 16 vCPUs (AMD EPYC), summing to 5.7 min.", "r²SCAN single point, 8 runs: from 32 s (12 atoms, 768 k-points) to 2.2 min (60 atoms, 32 k-points, cell with vacuum) on 16 vCPUs (AMD EPYC), summing to 12 min.", "Together these used 6.5 vCPU-hours.", "These runs were for 4 cuts of its faces together."]}}